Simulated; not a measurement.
{"formula": "ZnRh2O4", "space_group": "Fd-3m", "property": "self-trapping of a carrier as a small polaron", "of": {"carrier": "hole"}, "method": {"name": "r²SCAN supercell at one k-point, searched from several distortions in PBEsol, with the carrier's self-interaction avoided by taking its energy from an orbital of the distorted, neutral cell and its forces from a run with a twentieth of it, and corrected for the cell's size", "program": "VASP 6.6.1, with our DFT code for the permittivities, and pydefect 0.10.1 for the correction", "known_error": "In 34 cases in oxides and halides, of which only three were free holes, it agreed with measurement on whether a carrier traps itself."}, "notes": ["The remaining notes are on the crystal's structure and ground state.", "The gap of an oxide of Zn, Cd, In or tetravalent Sn in r²SCAN is often half the real one."], "caution": "Some of these results are doubtful; see the notes after them.", "structure": {"origin_choice": 2, "cell": {"a": 8.521}, "sites": [["Zn", "8a", 0.125, 0.125, 0.125], ["Rh", "16d", 0.5, 0.5, 0.5], ["O", "32e", 0.2599, 0.2599, 0.2599]], "relaxed_in": "r²SCAN", "starting_structure": "a measured one from the Crystallography Open Database"}, "values": {"trapping_energy_eV": null}, "ground_state": {"method": "r²SCAN", "program": "our DFT code", "energy_above_hull_meV_per_atom": 0, "magnetic_order": "none"}, "notes_on_the_results": {"notes": ["The supercell has 84 atoms, and its images lie 10.4 Å apart. In that cell, at one mean-value k-point, away from Γ, VASP relaxed five starting distortions with PBEsol, and then with r²SCAN the two lowest that stayed localised and the likeliest that didn't. In r²SCAN, at that k-point, the undistorted cell's highest filled orbital is 75% on Rh and 24% on O, counting only what lies within spheres about the atoms. The hole's level is the energy of the highest filled orbital of the distorted, neutral cell.", "The numbers below aren't settled, and the hole may not be trapped at all, since it is spread over many atoms, and bound only by the correction for the cell's size.", "A localised hole gains only 0.02 eV over a free one at the valence-band top, which is too little to tell whether it traps itself. Its level lies 0.23 eV above that edge, and the distortion costs 0.21 eV of that.", "23% of its orbital is on one Rh, with 29% in all on two more Rh nearby. The first Rh's 6 bonds to O, of 2.05 Å, shorten by 0.01 Å.", "These energies already include pydefect's correction for the cell's small size, mostly for the ions' polarisation beyond it. It lowers the hole's energy by 0.08 eV and deepens its level by 0.17 eV, but those parts depend on the supercell, and only the totals belong to the crystal. The correction uses a high-frequency permittivity of 7.2, and a static permittivity of 11.0.", "Other starting structures left the hole on a single Rh (one with 6 O neighbours) but with another distortion, 0.03 eV higher (too little to tell which is truly lower). Starting from a distortion around O didn't leave the hole there in PBEsol. Much of the valence-band top lies on Rh.", "Hopping barrier: not settled, since at a hop's midpoint the carrier spreads too far for this cell to show whether it is still bound."]}, "run_times": {"this_property": ["Our DFT code, r²SCAN single point (14 atoms, 4×4×4 k-mesh): 4 s on 4 vCPUs (AMD EPYC 9R14).", "Our DFT code, r²SCAN DFPT Γ-point phonons, permittivity and Born charges with their ground state (14 atoms, 5×5×5 k-mesh, further k-points of its own for the field's response): 37 s on 16 vCPUs (AMD EPYC).", "pydefect, finite-size charge corrections, 12 runs: 3 to 7 s each on 4 vCPUs (AMD EPYC), summing to 48 s."]}}